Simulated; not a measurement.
{"formula": "MgInAlTe4", "space_group": "I-4", "property": "point defect", "of": {"defect": "In vacancy"}, "method": {"name": "r²SCAN+rVV10 supercell at one k-point, searched from several starting structures in PBEsol, corrected for its size, and set against HSE06's band edges", "program": "VASP 6.6.1, with our DFT code for the band edges and the permittivity, and pydefect 0.10.1 for the correction"}, "notes": ["Charges from +1 to −3 were calculated, in a supercell of 56 atoms whose images lie 12.4 Å apart. There, at one mean-value k-point, away from Γ, VASP relaxed 28 defect structures with PBEsol, and then, with r²SCAN+rVV10, the best at each charge that the defect held. A relaxation stops, often at its first step in the second functional, once it is predicted to gain under 4 meV more in the first or 8 meV in the second, and that gain is counted. One that runs out of steps may have up to 50 meV left. The size correction (after Kumagai and Oba) uses a static permittivity of 9.2 to 10.1 by axis.", "The remaining notes are on the crystal's structure and ground state.", "The gap in r²SCAN+rVV10 is typically 20 to 30% too narrow, by our tests.", "With spin–orbit coupling a gap in r²SCAN+rVV10 is usually too narrow, so it needn't be nearer the real one than the gap without."], "caution": "Some of these results are doubtful; see the notes after them.", "values": {"host_band_gap_eV": 2.18, "stable_charges": [1, 0, -1, -2, -3], "further_charges_may_be_stable": true, "transition_levels": [{"charges": "+1/0", "above_valence_band_eV": 0.86, "below_conduction_band_eV": 1.32}, {"charges": "0/-1", "above_valence_band_eV": 1.05, "below_conduction_band_eV": 1.13}, {"charges": "-1/-2", "above_valence_band_eV": 1.44, "below_conduction_band_eV": 0.74}, {"charges": "-2/-3", "above_valence_band_eV": 1.8, "below_conduction_band_eV": 0.38}], "formation_energy_with_fermi_level_at_valence_band_top_eV": {"+1": 0.91, "0": 1.77, "-1": 2.82, "-2": 4.26, "-3": 6.06}, "formation_energy_with_fermi_level_in_mid_gap_eV": 1.73, "growth_for_these_energies": {"favours_the_defect": "most", "chemical_potentials_from_elements_at_0_K_eV": {"In": -1.06}, "in_equilibrium_with": ["solid MgAl₂Te₄ (structure by analogy)", "solid Al₂Te₅ from the Materials Project", "solid MgTe₂ from the Materials Project"]}, "opposite_growth": {"chemical_potentials_from_elements_at_0_K_eV": {"In": -0.41}, "in_equilibrium_with": ["solid MgAl₂Te₄ (structure by analogy)", "solid InTe (structure by analogy)", "solid MgTe from the Materials Project"], "adds_to_formation_energy_eV": 0.65}, "unpaired_electrons": {"+1": 0, "0": 1, "-1": null, "-2": 1, "-3": 0}, "capture_of_a_carrier": {"charge_before": 0, "captures": "electron", "zero_phonon_line_eV": 1.13, "relaxation_energy_eV": 0.64, "mean_phonon_energy_meV": 17, "huang_rhys_factor": 38.8, "classical_barrier_to_nonradiative_capture_eV": 0.09, "emission_peak_if_radiative_eV": 0.49, "emission_width_at_300_K_eV": 0.44}}, "structure": {"cell": {"a": 6.198, "c": 12.212}, "sites": [["Mg", "2a", 0, 0, 0], ["In", "2c", 0, 0.5, 0.25], ["Al", "2b", 0, 0, 0.5], ["Te", "8g", 0.2144, 0.2608, 0.6303]], "relaxed_in": "r²SCAN+rVV10", "starting_structure": "a calculated one, made by putting other elements into a structure from the Materials Project or the Crystallography Open Database and relaxing it with the learned potential PET-OMat"}, "ground_state": {"method": "r²SCAN+rVV10", "program": "our DFT code", "energy_above_hull_meV_per_atom": 0, "magnetic_order": "none"}, "notes_on_the_results": {"notes": ["Aligned by the mean electrostatic potential, HSE06's valence-band top lies 0.25 eV below r²SCAN+rVV10's, and its conduction-band bottom 0.18 eV above r²SCAN+rVV10's, whose gap is 1.75 eV with the supercell's settings. These values leave out spin–orbit coupling, which narrows the ground state's gap by 0.24 eV. Unless it is said below, a deep level stays put while those edges move, so its depth changes by that edge's shift.", "At a charge of −3, its 4 nearest Te (at first 2.81 Å away) move about 0.2 Å inwards. At a charge of −2, with one unpaired electron and 86% of the atoms' spin on two Te, its 4 nearest Te (at first 2.81 Å away) move by 0.1 to 0.6 Å inwards. At a charge of −1, one Te atom nearby moves 1.0 Å towards the site, and then has 1 Al at 2.72 Å, 1 Te at 2.86 Å and 1 Mg at 2.88 Å, while one other Te atom moves 1.0 Å towards the site. At a charge of 0, with one unpaired electron and 87% of the atoms' spin on two Te, one Te atom nearby moves 1.0 Å towards the site, and then has 1 Al at 2.70 Å, 1 Mg at 2.86 Å and 1 Te at 2.87 Å, while 3 other Te atoms move 0.6 to 1.0 Å towards the site. At a charge of +1, one Te atom nearby moves 1.0 Å towards the site, and then has 1 Al at 2.70 Å, 1 Te at 2.86 Å and 1 Mg at 2.87 Å, while 3 other Te atoms move 1.0 Å towards the site, and 4 atoms have between them formed 2 Te–Te bonds of 2.86 Å.", "At a charge of 0 the defect can capture an electron from the conduction-band bottom, which frees 1.13 eV. The atoms then move, by 10.6 amu^½ Å in mass-weighted distance, and give 0.64 eV to phonons, so the emission peaks at 0.49 eV. Of that relaxation, 0.06 eV is the correction for the cell's size, mostly for the ions' polarisation beyond it. The motion and its forces are only those within the cell. By the forces that set off that motion, the phonons' mean energy is 17 meV, and so the Huang–Rhys factor is 39. That makes the band 0.24 eV wide at half its height in the cold, and 0.44 eV at 300 K. The two states' parabolas cross 0.09 eV up, which is the classical barrier to capture without light. Any error in HSE06's gap passes into these energies. Stiff modes rule the phonons' mean energy, so the Huang–Rhys factor is a lower bound. In our tests in GaN, this method's emission peaks were 0.15 to 0.9 eV too low.", "At a charge of −1 or above, the vacancy's holes can bond the anions around it in many ways. So further starting structures brought those anions together, or moved one towards the empty site. The most promising new structures, if any, were also relaxed in r²SCAN+rVV10, and count where it finds them clearly lower. A still lower one isn't ruled out. The spin isn't settled, since with two unpaired electrons the charge of −1 lies only about 0.06 eV higher than with none.", "With the Fermi level at the conduction-band bottom, Mg on In's site and a distant vacancy of Mg together cost 1.4 eV less, so there this vacancy may turn into such a pair.", "With the Fermi level less than 0.16 eV below the conduction-band bottom its energy is below zero, so it would form until it had pushed the Fermi level back.", "The size correction reaches 2.0 eV, so the energy at a charge of −3 is less sure. The charge 0 is stable by only 0.09 eV, which is within this method's error, so it may not be stable at all. Each charge's spin was chosen at a k-point that splits degenerate levels, and in PBEsol unless another came close there, so a higher one may be the true one. Only the nearest neighbours are listed, so longer bonds may be left out."], "on_the_method": {"known_error": "This sort of defect wasn't checked systematically, but donors' levels deeper than 0.1 eV were 0.4 eV from measured ones on average, and anion vacancies' 0.6 eV; formation energies were 0.5 eV off for Schottky and Frenkel pairs, nearly all in halides, and a like calculation of neutral oxygen vacancies was 0.8 eV off."}}, "run_times": {"this_property": ["Our DFT code, r²SCAN single point, 2 runs (7 atoms): 9 s (36 k-points) and 17 s (200 k-points) on 4 vCPUs (AMD EPYC).", "Our DFT code, r²SCAN single point with band energies, 2 runs (7 atoms, 36 k-points): 12 s (bands at 27 k-points) and 20 s (bands at 62 k-points) on 4 vCPUs (AMD EPYC).", "Our DFT code, HSE06 single point with band energies (7 atoms, 4×4×4 k-mesh, bands at 2 k-points): 43 s on 16 vCPUs (AMD EPYC).", "Our DFT code, r²SCAN single point with band energies (7 atoms, 75 k-points, bands at 4 k-points): 11 s on 4 vCPUs (Intel Xeon 6975P-C).", "Our DFT code, r²SCAN DFPT Γ-point phonons, permittivity and Born charges with their ground state (7 atoms, 75 k-points, 7×7×7 k-mesh for the density and further k-points of its own for the field's response): 2.9 min on 4 vCPUs (AMD EPYC).", "pydefect, finite-size charge corrections, 31 runs: 2 to 3 s each on 4 vCPUs, summing to 80 s.", "Its runs, timed or not, include those on the perfect crystal, and any on an element, but not those behind its hull of competing phases."]}}